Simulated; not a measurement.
{"formula": "SnI2O6F2", "space_group": "P2_1", "property": "dielectric response", "method": {"name": "r²SCAN perturbation theory for the field, and r²SCAN+rVV10 finite displacements for the vibrations, at 0 K", "program": "dft", "known_error": "In our tests against measurements, in r²SCAN, electronic permittivities of main-group and closed-shell compounds were typically 4% too high (65 crystals), and static ones under 20 were 4% off (85, mostly measured at room temperature)."}, "notes": ["The indices and the reflectance, at normal incidence, hold well below the gap and above the vibrations, and the polarisability is by Clausius and Mossotti's relation. A single permittivity is a mean over directions, and the single index and the reflectance follow from the mean electronic permittivity. The principal indices are listed lowest first, and the birefringence is their spread.", "Tensors have x along a and y in the plane of a and b, and a Born tensor is that of the atom at its site's listed position, with a row for each direction of the field. An element's sites are numbered in the structure's order.", "The listed frequencies are harmonic, at Γ and transverse, with each degenerate set given once. Stability away from Γ wasn't calculated.", "The static permittivity is for a cell that keeps its shape, so it leaves out any part from a piezoelectric strain.", "The values leave out spin–orbit coupling.", "The remaining notes are on the crystal's structure and ground state.", "The gap in r²SCAN+rVV10 is typically 20 to 30% too narrow, by our tests."], "values": {"static_permittivity": 10.2, "electronic_permittivity": 3.51, "ionic_permittivity": 6.7, "refractive_index": 1.87, "principal_refractive_indices": [1.732, 1.871, 2.004], "birefringence": 0.272, "reflectance_below_the_gap": 0.092, "electronic_polarisability_Å3_per_formula_unit": 17.3, "static_permittivity_tensor": [[11.9, 0, -2.6], [0, 5.86, 0], [-2.6, 0, 12.8]], "electronic_permittivity_tensor": [[3.83, 0, -0.25], [0, 3.0, 0], [-0.25, 0, 3.69]], "born_charges_e": [{"site": "Sn", "mean": 4.55, "tensor": [[5.58, 0.94, -0.65], [-0.09, 3.27, 0.37], [0.58, -1.35, 4.8]]}, {"site": "I1", "mean": 4.24, "tensor": [[4.55, 0.73, -0.16], [0.36, 3.37, -0.6], [-0.65, -0.9, 4.78]]}, {"site": "I2", "mean": 4.14, "tensor": [[4.79, 0.66, -0.17], [0.48, 2.9, -0.69], [-0.85, -0.78, 4.74]]}, {"site": "O1", "mean": -1.84, "tensor": [[-2.81, -0.5, 1.41], [0.05, -0.88, -0.03], [1.12, 0.51, -1.82]]}, {"site": "O2", "mean": -1.47, "tensor": [[-1.41, -0.55, 0.5], [-0.31, -1.49, 0.37], [0.71, 1.13, -1.5]]}, {"site": "O3", "mean": -1.73, "tensor": [[-2.27, -0.38, -1.14], [-0.01, -0.95, 0.15], [-1.04, -0.51, -1.97]]}, {"site": "O4", "mean": -1.89, "tensor": [[-2.82, -0.4, 1.44], [0.26, -1.03, -0.25], [1.19, 0.44, -1.82]]}, {"site": "O5", "mean": -1.73, "tensor": [[-2.14, -0.41, -1.1], [-0.16, -0.94, 0.09], [-1.07, -0.47, -2.11]]}, {"site": "O6", "mean": -1.48, "tensor": [[-1.43, -0.36, 0.47], [-0.29, -1.54, 0.34], [0.66, 0.95, -1.46]]}, {"site": "F1", "mean": -1.36, "tensor": [[-1.09, 0.02, -0.3], [0.17, -1.21, -0.26], [-0.32, -0.2, -1.79]]}, {"site": "F2", "mean": -1.43, "tensor": [[-0.94, -0.16, -0.29], [0.07, -1.5, -0.01], [-0.33, 0.03, -1.86]]}], "infrared_active_frequencies_cm-1": [36, 41, 69, 106, 115, 115, 122, 128, 131, 142, 145, 149, 150, 160, 163, 167, 173, 174, 178, 192, 193, 198, 202, 216, 219, 221, 222, 230, 248, 253, 255, 311, 315, 317, 321, 361, 362, 365, 371, 386, 396, 413, 414, 428, 439, 459, 461, 474, 477, 521, 528, 664, 669, 712, 719, 740, 740, 752, 755, 814, 823, 830, 841], "permittivity_that_each_adds": [0.02, 0.02, 0.05, 0.0, 0.01, 0.06, 0.0, 0.81, 0.17, 0.0, 0.2, 0.08, 0.21, 0.0, 0.59, 0.01, 0.0, 0.97, 0.01, 0.2, 0.0, 0.75, 0.03, 0.12, 0.1, 0.15, 0.06, 0.08, 0.04, 0.41, 0.0, 0.0, 0.0, 0.03, 0.01, 0.01, 0.2, 0.05, 0.07, 0.0, 0.02, 0.05, 0.06, 0.05, 0.08, 0.0, 0.0, 0.0, 0.0, 0.04, 0.11, 0.0, 0.06, 0.03, 0.36, 0.0, 0.05, 0.01, 0.18, 0.02, 0.01, 0.0, 0.01], "other_optical_frequencies_cm-1": [], "highest_polar_longitudinal_frequency_cm-1": 858}, "structure": {"cell": {"a": 5.421, "b": 9.868, "c": 6.157, "beta": 104.79}, "sites": [["Sn", "2a", 0.1947, 0, 0.289], ["I", "2a", 0.1966, 0.3885, 0.358], ["I", "2a", 0.4115, 0.619, 0.0592], ["O", "2a", 0.0512, 0.8741, 0.4869], ["O", "2a", 0.1393, 0.5667, 0.2856], ["O", "2a", 0.1402, 0.607, 0.8092], ["O", "2a", 0.3463, 0.1349, 0.1058], ["O", "2a", 0.4628, 0.4025, 0.6116], ["O", "2a", 0.4769, 0.4412, 0.1241], ["F", "2a", 0.0978, 0.8634, 0.0479], ["F", "2a", 0.2931, 0.1363, 0.5338]], "relaxed_in": "r²SCAN+rVV10", "starting_structure": "a measured one from the Crystallography Open Database"}, "ground_state": {"method": "r²SCAN+rVV10", "program": "dft", "energy_above_hull_meV_per_atom": 0, "magnetic_order": "none"}, "notes_on_the_results": {"notes": ["Light that passes straight through the layers has indices of 1.871 and 2.004, which differ by 0.133.", "For a field straight across the layers the static permittivity is 5.86. Of the 6.70 that the ions add to the mean permittivity, 0.97 comes from the vibration at 174 cm⁻¹ (kinetic energy 44% O, 38% Sn and 13% I), 0.81 from that at 128 cm⁻¹ (55% Sn, 27% O and 11% I) and 0.75 from that at 198 cm⁻¹ (52% F, 28% O and 17% I). The polar vibrations' mean frequency, weighted by what each adds and taken over inverse squares, is 186 cm⁻¹. That leaves out those under 115 cm⁻¹, which together add only 0.10.", "The lowest optical vibration's kinetic energy is 50% I, 25% Sn and 20% O, and the highest one's 92% O."]}, "run_times": {"this_property": ["r²SCAN+rVV10 finite-difference Γ-point phonons with their ground state (22 atoms, 32 k-points): 3.1 min on 16 vCPUs (AMD EPYC).", "r²SCAN DFPT permittivity and Born charges with their ground state (22 atoms, 32 k-points, further k-points of its own for the field's response): 12 s on 16 vCPUs (AMD EPYC).", "Together these used 53 vCPU-minutes."]}}